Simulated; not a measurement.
{"material": "amorphous SiO₂/largely crystalline HfO₂ with an oxide layer of 75% Sc and 25% Ag", "family": "dipole layers between amorphous silica and largely crystalline hafnia", "design": {"dopant": "Sc", "codopant": "Ag", "share": 25}, "added_cations_1e14_per_cm2": {"Ag": 1.81, "Sc": 5.44}, "method": "Learned potentials made this structure. NEP89 quenched the two films, and PET-MAD relaxed them, and then, with every mass set to 25 u, melted the middle of the stack at 5000 K, held it at 3200 K for 4.5 ps, cooled it to 1400 K in 9 ps and then to 100 K, and relaxed it. r²SCAN at 500 eV (PAW, Γ point, dipole correction) then relaxed it for up to 12 steps, towards 0.12 eV/Å. Atoms tagged 0 stayed where the potentials put them, and those tagged 2 moved as one body. The undoped stacks' and crystalline oxides' values were calculated beforehand in the DFT code, with the same PAW files. A threshold shift is the vacuum step of a blank, which is the same stack with a layer of HfO₂, less this stack's.", "check_against_measurements": "This method missed its check: for six elements, differences between mean shifts were 0.32 V off, where 0.25 was allowed and predicting no change gives 0.44. That supports a large change's direction, and not its size. The other quantities are unchecked. No measured shift was compared for Ag. Measured with Sc alone, in other stacks: −0.05 V for a whole film of its oxide, with fixed charge taken out (Adachi et al., ECS Transactions 11(4), 157, 2007).", "limits": "There is no silicon channel, gate metal or fixed charge, and the layer was put at the interface by hand. The potentials have no explicit long-range electrostatics. PET-MAD's energies favour large dipoles more than r²SCAN's do, so it probably exaggerates differences between layers. The slab's free faces can set its gap. The melt's height is fixed by an assumed volume for each oxide, which the added thickness mostly repeats.", "note": "This is one small glass. Its step scatters from glass to glass by 0.6 to 1.2 V, depending on the layer, so only the mean of many is a prediction. A state's shares are as the DFT code divides it among the atoms, and another division would give other shares.", "zero_of_the_shifts": "The blank only adds HfO₂ to HfO₂, which should shift nothing, yet its vacuum step lies 0.26 ± 0.05 V from that of the stack with no layer, for an unknown cause. So the zero of these shifts is unsure by about that much, and those from the blank were mostly more negative than the measured ones.", "threshold_shift_of_all_cells_V": {"mean": -0.388, "standard_error": 0.074, "cells": 125, "mean_from_the_stack_with_no_layer": -0.122}, "r2SCAN": {"vacuum_step_hafnia_less_silica_eV": -0.202, "slab_gap_eV": 3.788, "highest_filled_state_shares": {"O": 0.39, "Si": 0.02, "Hf": 0.0, "Sc": 0.01, "Ag": 0.57}, "lowest_empty_state_shares": {"O": 0.6, "Si": 0.23, "Hf": 0.06, "Sc": 0.05, "Ag": 0.05}, "threshold_shift_V": -0.764, "largest_force_left_eV_per_angstrom": 0.11, "dopants": {"Ag": {"effective_coordination_number": 4.84, "oxygen_bond_angstrom": 2.461, "share_of_its_oxygens_on_Si": 0.33, "share_of_its_oxygens_on_Hf": 0.67}, "Sc": {"effective_coordination_number": 4.62, "oxygen_bond_angstrom": 2.073, "share_of_its_oxygens_on_Si": 0.68, "share_of_its_oxygens_on_Hf": 0.36}}, "Si_O_Si_bridges": 41, "oxygens_on_one_Si": 14, "O_O_bonds": 0}, "HSE06_on_that_structure": {"vacuum_step_hafnia_less_silica_eV": -0.251, "slab_gap_eV": 4.872}, "structure_from_the_learned_potentials": {"cell_angstrom": [10.5, 10.5, 29.0], "elements": "O Si Si Si O O O Si O O O O O O O Si O O Si Si O O Si O O Si O O Si O Si O Si O Si O O O Si O O O O O Si Si O O O Si O O O O Si O O Si O O O O O Si O Si O Si Si Si O O O O Hf O O O Hf Hf O Hf O Hf Hf O O Hf O O O O Hf O O O O Hf Hf O O O Hf O O Hf O O O O Hf O Hf Hf O O Hf Hf Hf O O O O O O O O O Hf O O Hf Hf Hf Hf O O O O Hf O O O O Sc Sc O O Sc Ag Sc O O O Sc O O O Sc O Ag O", "tags": "000101011001010100111011011100010111100000010000100101010111101011000101121212111112222212121112122222221121222112121211212212111121221211222111111111111111111111", "positions_angstrom": [[7.743, 0.365, 5.74], [9.655, 6.299, 8.358], [7.18, 1.645, 6.615], [8.522, 7.084, 11.303], [1.966, 5.513, 5.942], [2.847, 3.948, 9.908], [10.245, 7.582, 7.573], [2.597, 9.504, 10.458], [1.505, 0.038, 11.112], [6.762, 8.245, 5.545], [7.498, 1.3, 8.193], [9.568, 0.606, 10.5], [8.402, 5.485, 7.708], [9.051, 3.619, 16.259], [0.429, 5.288, 8.28], [8.483, 10.228, 11.312], [3.124, 0.401, 6.966], [3.268, 7.054, 7.704], [2.803, 7.084, 12.191], [3.228, 4.291, 11.411], [6.935, 6.65, 11.26], [9.973, 4.476, 5.988], [5.378, 6.315, 11.272], [4.461, 7.148, 12.334], [5.882, 6.712, 7.533], [8.854, 7.161, 14.324], [9.709, 0.422, 15.221], [7.171, 10.22, 10.335], [1.796, 0.036, 7.836], [5.55, 1.588, 6.415], [4.544, 6.226, 8.291], [2.318, 8.014, 10.991], [3.195, 3.532, 8.383], [9.242, 6.574, 9.931], [9.884, 4.993, 16.016], [8.289, 0.276, 12.862], [8.582, 5.859, 15.351], [1.057, 1.199, 8.731], [6.973, 10.341, 8.742], [4.412, 6.795, 5.406], [4.245, 4.676, 7.908], [9.366, 8.758, 5.554], [4.045, 2.17, 8.491], [4.896, 4.734, 11.556], [7.913, 9.271, 6.134], [8.308, 4.665, 6.311], [7.144, 5.593, 5.507], [2.264, 9.379, 8.882], [0.584, 5.121, 14.934], [2.872, 6.86, 6.126], [5.365, 10.351, 8.384], [4.716, 6.582, 9.836], [7.734, 9.245, 7.783], [4.076, 10.041, 10.854], [6.051, 6.814, 5.921], [0.912, 2.473, 11.145], [7.751, 3.126, 6.285], [8.98, 1.272, 14.021], [8.835, 8.659, 11.425], [2.289, 7.668, 13.579], [9.05, 6.492, 12.747], [1.903, 3.441, 7.371], [5.353, 8.968, 18.203], [0.908, 4.65, 6.848], [2.362, 5.57, 11.885], [4.646, 0.217, 12.255], [0.64, 10.018, 6.865], [0.274, 8.526, 6.374], [4.538, 0.976, 7.533], [0.588, 1.176, 10.305], [1.712, 7.989, 5.736], [7.676, 1.733, 14.943], [1.989, 1.961, 14.966], [2.177, 5.771, 21.773], [1.606, 2.213, 19.048], [10.15, 2.276, 21.566], [4.88, 1.43, 17.26], [2.178, 9.272, 21.776], [3.492, 2.585, 16.125], [4.07, 5.82, 17.16], [3.324, 7.088, 15.931], [6.704, 5.72, 19.159], [8.846, 0.348, 18.94], [3.644, 9.27, 23.173], [6.308, 0.527, 22.071], [7.423, 2.278, 21.774], [4.896, 5.776, 21.589], [6.308, 7.525, 22.072], [8.56, 5.236, 19.171], [4.939, 0.524, 23.546], [2.951, 4.22, 17.004], [7.754, 4.027, 23.59], [7.309, 9.514, 18.765], [3.906, 6.506, 18.956], [0.888, 4.057, 19.775], [7.421, 9.277, 21.776], [0.432, 9.458, 17.418], [3.644, 2.27, 23.173], [8.9, 2.275, 23.154], [10.193, 7.526, 23.521], [7.752, 0.528, 23.589], [10.149, 5.775, 21.566], [3.643, 5.77, 23.171], [4.895, 9.276, 21.59], [0.83, 7.526, 19.878], [8.577, 1.463, 17.082], [2.496, 7.52, 23.59], [7.495, 10.194, 16.862], [2.496, 4.02, 23.589], [4.939, 7.522, 23.546], [1.064, 0.521, 22.054], [6.302, 7.558, 19.959], [4.242, 8.301, 19.721], [1.064, 4.02, 22.051], [1.009, 0.563, 19.957], [2.495, 0.52, 23.594], [5.449, 2.209, 19.182], [8.9, 5.774, 23.154], [10.433, 5.797, 19.324], [6.194, 0.483, 19.9], [10.194, 4.022, 23.522], [2.967, 9.418, 18.84], [10.191, 0.525, 23.522], [4.939, 4.024, 23.547], [7.064, 4.161, 13.614], [4.896, 2.277, 21.59], [7.168, 2.542, 17.933], [0.08, 1.834, 17.545], [3.945, 10.113, 17.221], [2.555, 9.733, 15.718], [2.178, 2.269, 21.775], [0.973, 0.42, 16.229], [1.063, 7.522, 22.051], [8.9, 9.275, 23.154], [10.415, 9.358, 19.274], [7.423, 5.776, 21.774], [3.517, 2.59, 19.279], [6.092, 4.025, 19.934], [7.754, 7.525, 23.588], [6.308, 4.026, 22.072], [10.149, 9.275, 21.566], [8.77, 8.201, 18.995], [5.473, 1.575, 12.11], [5.117, 9.48, 15.671], [7.1, 3.989, 15.518], [1.727, 1.808, 12.917], [5.043, 3.346, 15.102], [7.593, 8.127, 14.372], [3.788, 9.014, 14.302], [8.829, 2.778, 19.733], [1.365, 6.934, 15.258], [2.461, 1.21, 17.413], [3.273, 0.313, 13.186], [10.218, 7.847, 14.786], [6.842, 9.851, 14.813], [10.112, 2.173, 13.368], [0.059, 5.775, 17.302], [6.068, 5.432, 17.246], [5.417, 3.257, 13.085], [3.216, 3.173, 12.557], [9.419, 4.213, 12.946], [5.489, 9.654, 13.152]]}, "structure_after_r2SCAN": {"cell_angstrom": [10.5, 10.5, 29.0], "elements": "O Si Si Si O O O Si O O O O O O O Si O O Si Si O O Si O O Si O O Si O Si O Si O Si O O O Si O O O O O Si Si O O O Si O O O O Si O O Si O O O O O Si O Si O Si Si Si O O O O Hf O O O Hf Hf O Hf O Hf Hf O O Hf O O O O Hf O O O O Hf Hf O O O Hf O O Hf O O O O Hf O Hf Hf O O Hf Hf Hf O O O O O O O O O Hf O O Hf Hf Hf Hf O O O O Hf O O O O Sc Sc O O Sc Ag Sc O O O Sc O O O Sc O Ag O", "tags": "000101011001010100111011011100010111100000010000100101010111101011000101121212111112222212121112122222221121222112121211212212111121221211222111111111111111111111", "positions_angstrom": [[7.743, 0.365, 5.74], [9.655, 6.299, 8.358], [7.18, 1.645, 6.615], [8.485, 6.906, 11.297], [1.966, 5.513, 5.942], [2.825, 3.879, 9.906], [10.245, 7.582, 7.573], [2.628, 9.433, 10.455], [1.626, 0.079, 11.103], [6.762, 8.245, 5.545], [7.498, 1.3, 8.193], [9.645, 0.37, 10.452], [8.402, 5.485, 7.708], [9.393, 3.183, 16.081], [0.429, 5.288, 8.28], [8.516, 10.047, 11.269], [3.124, 0.401, 6.966], [3.268, 7.054, 7.704], [2.65, 6.966, 12.148], [3.174, 4.175, 11.428], [6.88, 6.524, 11.296], [9.973, 4.476, 5.988], [5.313, 6.236, 11.289], [4.338, 7.067, 12.315], [5.882, 6.712, 7.533], [8.94, 6.728, 14.209], [9.79, -0.058, 15.092], [7.196, 10.147, 10.314], [1.796, 0.036, 7.836], [5.55, 1.588, 6.415], [4.544, 6.226, 8.291], [2.224, 7.957, 10.964], [3.195, 3.532, 8.383], [9.2, 6.49, 9.9], [10.139, 4.585, 15.792], [8.337, 0.069, 12.8], [8.77, 5.384, 15.175], [1.057, 1.199, 8.731], [6.973, 10.341, 8.742], [4.412, 6.795, 5.406], [4.245, 4.676, 7.908], [9.366, 8.758, 5.554], [4.045, 2.17, 8.491], [4.83, 4.664, 11.592], [7.913, 9.271, 6.134], [8.308, 4.665, 6.311], [7.144, 5.593, 5.507], [2.264, 9.379, 8.882], [0.81, 4.862, 14.714], [2.872, 6.86, 6.126], [5.365, 10.351, 8.384], [4.693, 6.539, 9.842], [7.734, 9.245, 7.783], [4.149, 9.845, 10.808], [6.051, 6.814, 5.921], [0.796, 2.439, 11.144], [7.751, 3.126, 6.285], [9.08, 0.942, 13.998], [8.796, 8.475, 11.422], [2.189, 7.512, 13.547], [9.115, 6.164, 12.603], [1.903, 3.441, 7.371], [5.532, 8.484, 18.106], [0.908, 4.65, 6.848], [2.268, 5.448, 11.826], [4.751, 0.01, 12.217], [0.64, 10.018, 6.865], [0.274, 8.526, 6.374], [4.538, 0.976, 7.533], [0.582, 1.126, 10.297], [1.712, 7.989, 5.736], [7.799, 1.335, 14.967], [2.061, 1.438, 14.886], [2.356, 5.14, 21.507], [1.776, 1.616, 18.866], [10.329, 1.644, 21.3], [5.056, 0.842, 17.0], [2.357, 8.64, 21.51], [3.596, 1.992, 16.035], [4.35, 4.976, 16.571], [3.488, 6.371, 15.607], [6.736, 5.093, 18.828], [9.066, -0.343, 18.789], [3.822, 8.639, 22.907], [6.487, -0.104, 21.805], [7.602, 1.647, 21.508], [5.074, 5.145, 21.323], [6.487, 6.894, 21.806], [8.643, 4.673, 18.862], [5.117, -0.107, 23.28], [3.009, 3.563, 16.966], [7.933, 3.396, 23.324], [7.534, 8.822, 18.659], [4.53, 5.751, 18.427], [1.004, 3.46, 19.518], [7.599, 8.645, 21.51], [0.61, 8.736, 17.11], [3.822, 1.638, 22.907], [9.079, 1.644, 22.888], [10.371, 6.894, 23.255], [7.931, -0.103, 23.323], [10.328, 5.143, 21.3], [3.821, 5.139, 22.905], [5.074, 8.644, 21.324], [1.057, 6.873, 19.642], [8.752, 0.8, 17.005], [2.674, 6.888, 23.324], [7.655, 9.568, 16.744], [2.674, 3.389, 23.323], [5.118, 6.89, 23.28], [1.242, -0.111, 21.788], [6.542, 6.947, 19.694], [4.434, 7.5, 19.414], [1.242, 3.389, 21.785], [1.252, -0.1, 19.7], [2.674, -0.111, 23.328], [5.647, 1.58, 18.957], [9.079, 5.143, 22.888], [10.506, 5.221, 19.091], [6.44, -0.105, 19.674], [10.373, 3.391, 23.256], [3.08, 8.509, 18.506], [10.37, -0.106, 23.256], [5.118, 3.393, 23.281], [7.156, 3.721, 13.561], [5.075, 1.646, 21.324], [7.38, 1.972, 17.752], [0.251, 1.174, 17.387], [4.088, 9.487, 17.059], [2.704, 9.115, 15.56], [2.357, 1.638, 21.509], [1.107, -0.183, 16.034], [1.242, 6.89, 21.785], [9.078, 8.643, 22.888], [10.683, 8.69, 19.018], [7.601, 5.144, 21.508], [3.703, 1.901, 19.048], [6.239, 3.395, 19.679], [7.932, 6.894, 23.322], [6.487, 3.395, 21.806], [10.327, 8.644, 21.3], [9.046, 7.517, 18.796], [5.471, 1.424, 12.074], [5.251, 8.838, 15.522], [7.424, 3.515, 15.472], [1.791, 1.546, 12.884], [4.942, 3.232, 15.111], [7.619, 7.622, 14.229], [3.959, 8.584, 14.075], [8.992, 2.334, 19.52], [1.433, 6.732, 15.359], [2.609, 0.533, 17.25], [3.39, 0.017, 13.152], [10.251, 7.49, 14.669], [6.979, 9.365, 14.755], [10.234, 1.837, 13.39], [0.28, 5.407, 17.08], [6.407, 4.762, 16.866], [5.438, 3.111, 13.068], [3.172, 3.016, 12.524], [9.895, 3.943, 12.562], [5.657, 9.444, 13.041]]}, "run_times": ["melt and quench of 2 cells with the learned potential PET-MAD, 64 runs (162 atoms): 1,986 to 4,595 s each on 4 vCPUs (AMD EPYC, Intel Xeon).", "r²SCAN relaxation, 125 runs (162 atoms): 136 to 668 s each on 16 vCPUs (AMD EPYC, Intel Xeon).", "HSE06 single point, 4 runs (162 atoms): 524 to 683 s each on 16 vCPUs (AMD EPYC)."]}